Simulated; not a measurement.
{"formula": "ZnPdF6", "space_group": "R-3", "property": "point defect", "of": {"defect": "O on F's site"}, "method": {"name": "r²SCAN supercell at one k-point, searched from several starting structures in PBEsol, corrected for its size, and set against HSE06's band edges", "program": "VASP 6.6.1, with our DFT code for the band edges and the permittivity, and pydefect 0.10.1 for the correction", "known_error": "Twenty-four acceptors' levels were 0.26 eV from measured ones on average, and mostly too deep; formation energies were 0.5 eV off for Schottky and Frenkel pairs, nearly all in halides, and a like calculation of neutral oxygen vacancies was 0.8 eV off."}, "notes": ["Charges from +1 to −1 were calculated, in a supercell of 64 atoms whose images lie 9.9 Å apart. There, at one mean-value k-point, away from Γ, VASP relaxed ten defect structures with PBEsol, and then, with r²SCAN, the best at each charge that the defect held. A relaxation stops, often at its first step in the second functional, once it is predicted to gain under 4 meV more in the first or 8 meV in the second, and that gain is counted. One that runs out of steps may have up to 50 meV left. The size correction (after Kumagai and Oba) uses a static permittivity of 6.0 to 7.0 by axis.", "F₂ and O₂ are taken as no richer than at 1000 K and 1 bar, and all else is at 0 K.", "The remaining notes are on the crystal's structure and ground state.", "In our tests on compounds of Rh, Ir, Pd, Pt or Au with oxygen or a halogen, the gap in r²SCAN was typically 30 to 50% narrower than HSE06's, which may itself be too wide."], "caution": "Some of these results are doubtful; see the notes after them.", "structure": {"cell": {"a": 4.954, "c": 13.646}, "sites": [["Zn", "3a", 0, 0, 0], ["Pd", "3b", 0, 0, 0.5], ["F", "18f", 0.0102, 0.3594, 0.2485]], "relaxed_in": "r²SCAN", "starting_structure": "a measured one from the Crystallography Open Database"}, "values": {"host_band_gap_eV": 3.87, "stable_charges": [1, 0], "further_charges_may_be_stable": true, "transition_levels": [{"charges": "+1/0", "above_valence_band_eV": 1.23, "below_conduction_band_eV": 2.64}], "formation_energy_with_fermi_level_at_valence_band_top_eV": {"+1": 1.04, "0": 2.27}, "formation_energy_with_fermi_level_in_mid_gap_eV": 2.27, "growth_for_these_energies": {"favours_the_defect": "most", "chemical_potentials_from_elements_at_0_K_eV": {"O": -1.1, "F": -1.51}, "in_equilibrium_with": ["O₂ gas at 1000 K and 1 bar", "solid ZnF₂ from the Materials Project", "solid PdF₃ from our own calculations"]}, "unpaired_electrons": {"+1": 2, "0": 1}}, "ground_state": {"method": "r²SCAN", "program": "our DFT code", "energy_above_hull_meV_per_atom": 0, "magnetic_order": "none"}, "notes_on_the_results": {"notes": ["Aligned by the mean electrostatic potential, HSE06's valence-band top lies 1.31 eV below r²SCAN's, and its conduction-band bottom 0.46 eV above r²SCAN's, whose gap is 2.09 eV with the supercell's settings. Unless it is said below, a deep level stays put while those edges move, so its depth changes by that edge's shift.", "At a charge of −1, it has 1 Pd at 1.88 Å and 1 Zn at 1.89 Å, where F had 1 Pd at 1.92 Å and 1 Zn at 2.01 Å. At a charge of 0, with one unpaired electron and 86% of the atoms' spin on one O, it has 1 Pd at 1.89 Å and 1 Zn at 2.02 Å, where F had 1 Pd at 1.92 Å and 1 Zn at 2.01 Å. At a charge of +1, with two unpaired electrons and 57% of the atoms' spin on one O, it has 1 Pd at 1.84 Å and 1 Zn at 2.11 Å, where F had 1 Pd at 1.92 Å and 1 Zn at 2.01 Å.", "The following capture's numbers are only for information, and aren't settled, since the energy of one of its two charges isn't. At a charge of −1 the defect can capture a hole from the valence-band top, which frees 3.42 eV. The atoms then move, by 2.0 amu^½ Å in mass-weighted distance, and give 0.47 eV to phonons, so the emission peaks at 2.95 eV. Of that relaxation, 0.23 eV is the correction for the cell's size, mostly for the ions' polarisation beyond it. The motion and its forces are only those within the cell. By the forces that set off that motion, the phonons' mean energy is 43 meV, and so the Huang–Rhys factor is 11. That makes the band 0.34 eV wide at half its height in the cold, and 0.41 eV at 300 K. The two states' parabolas cross 4.6 eV up, which is the classical barrier to capture without light. Any error in HSE06's gap passes into these energies.", "At a charge of −1, but for the move of the conduction-band bottom to HSE06's, electrons are bound hardly more deeply than in the perfect crystal, if at all, and may lie on the host. So that charge isn't counted. Whether a charge more negative than 0 is stable isn't known, since that turns on an energy that this method can't give.", "These numbers aren't settled, and are only for information. With the Fermi level at the valence-band top, the formation energy came out at 5.69 eV at a charge of −1. Counted from the valence-band top, the runs put the level (0/−1) at 3.42 eV.", "The level (+1/0) lies inside r²SCAN's own valence band, and would leave the gap if it moved with that edge to HSE06's. Each charge's spin was chosen at a k-point that splits degenerate levels, and in PBEsol unless another came close there, so a higher one may be the true one. Only the nearest neighbours are listed, so longer bonds may be left out. In such a compound of Pd, HSE06's gap may be too wide as well as too narrow, and the levels' depths err with it. The edges' error also passes into the formation energies of charged states, and of those with a shallow or localised carrier."]}, "run_times": {"this_property": ["Our DFT code, r²SCAN single point (8 atoms, 100 k-points): 5 s on 4 vCPUs (AMD EPYC).", "Our DFT code, HSE06 single point with band energies (8 atoms, 100 k-points, bands at 1 k-point): 22 s on 16 vCPUs (AMD EPYC).", "Our DFT code, r²SCAN single point with band energies (8 atoms, 6×6×6 k-mesh, bands at 4 k-points): 6 s on 4 vCPUs (AMD EPYC).", "Our DFT code, r²SCAN DFPT Γ-point phonons, permittivity and Born charges with their ground state (8 atoms, 196 k-points, further k-points of its own for the field's response): 17 s on 16 vCPUs (AMD EPYC).", "pydefect, finite-size charge corrections, 10 runs: 2 to 3 s each on 4 vCPUs (AMD EPYC), summing to 25 s.", "Its runs, timed or not, include those on the perfect crystal, and any on an element, but not those behind its hull of competing phases."]}}